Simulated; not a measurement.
{"formula": "LiMnP3O9", "space_group": "P2_12_12_1", "property": "Bader charges", "method": {"name": "r²SCAN+U (U = 1.7 eV on Mn), with Bader's analysis of the density", "program": "our DFT code", "known_error": "In our tests on over 100 crystals, our DFT code's and VASP's mean charges of an element differed by 0.01 e in the median, and by about 0.3 e at most, in perchlorates, where our DFT code's match a calculation with all the electrons."}, "notes": ["A Bader charge is not an oxidation state: in a salt it's usually smaller, and in an alloy it also counts how the atoms share the space.", "Our own script averages the atoms' charges, and gives any maximum of the density on a bond between two like atoms of a non-metal or metalloid to those atoms.", "The remaining notes are on the crystal's structure and ground state.", "In our tests on oxides of divalent Mn or Ni, the gap in r²SCAN with a U was mostly too narrow, by up to 1.8 eV.", "r²SCAN+U can choose the wrong magnetic order, or give one to a crystal that really has none."], "caution": "The crystal's structure or ground state is in some doubt; see the notes after the results.", "structure": {"cell": {"a": 8.455, "b": 8.672, "c": 8.765}, "sites": [["Li", "4a", 0.1527, 0.1359, 0.3847], ["Mn", "4a", 0.1275, 0.8565, 0.1626], ["P", "4a", 0.0274, 0.3224, 0.6815], ["P", "4a", 0.1906, 0.4767, 0.1889], ["P", "4a", 0.1996, 0.8073, 0.5632], ["O", "4a", 0.0392, 0.773, 0.6557], ["O", "4a", 0.091, 0.6073, 0.1342], ["O", "4a", 0.105, 0.8775, 0.9166], ["O", "4a", 0.1284, 0.3812, 0.3179], ["O", "4a", 0.1284, 0.1958, 0.6193], ["O", "4a", 0.1374, 0.4633, 0.734], ["O", "4a", 0.1571, 0.8624, 0.4082], ["O", "4a", 0.1919, 0.0968, 0.1585], ["O", "4a", 0.2306, 0.3641, 0.0483]], "relaxed_in": "r²SCAN+U (U = 1.7 eV on Mn)", "starting_structure": "a calculated one from the Materials Project"}, "values": {"mean_charges_e": {"Li": 0.92, "Mn": 1.63, "P": 3.88, "O": -1.58}, "mean_basin_volumes_Å3": {"Li": 3.1, "Mn": 9.8, "P": 2.9, "O": 15.5}}, "ground_state": {"method": "r²SCAN+U", "program": "our DFT code", "energy_above_hull_meV_per_atom": 0, "magnetic_order": "antiferromagnetic", "kind_of_order_is_decided_in_this_method": false}, "notes_on_the_results": {"notes": ["The remaining notes are on the crystal's structure and ground state.", "Learned potentials relaxed some other structures of this formula and put them higher, and DFT didn't calculate them, so one may still be lower.", "The magnetic order is undecided, since the lowest states are too close to rank with confidence.", "The gap depends on the order: in r²SCAN+U and on the same k-points, another state, with a net moment of 5.0 μB per formula unit, has a gap that is 0.17 eV narrower."]}, "run_times": {"this_property": ["Our DFT code, r²SCAN+U single point with Bader charges (56 atoms, 54 k-points, spin-polarised): 1.9 min on 16 vCPUs (AMD EPYC)."]}}